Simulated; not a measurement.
{"formula": "Na3ScMo2O6", "space_group": "C2/m", "property": "magnetic ground state among collinear orders", "method": {"name": "r²SCAN+U (U = 2.7 eV on Mo)", "program": "dft", "known_error": "On oxides and halides with a U in our tests, it told rightly whether a magnet has a net moment or is an antiferromagnet in 158 of 184, missed measured ordered moments by 0.3 μB on average, and gave an order to 10 of 11 that really have none. Its competing phases and elements may have used any of our builds. Put on one zero, their energies agreed within 0.13 meV per atom in nine of ten, but about one magnetic run in fifty ended in another state."}, "notes": ["The moments are spins alone, and a site's is that within a sphere whose radius is about 0.4 of its atom's shortest bond. That holds only a third to three quarters of a 4d or 5d ion's spin.", "The gap in r²SCAN+U may be too narrow, but a U on Mo or W can also open a gap in a crystal that is really a metal."], "caution": "Some of these results are doubtful; see the notes after them.", "structure": {"cell": {"a": 5.464, "b": 9.464, "c": 5.705, "beta": 108.61}, "sites": [["Na", "2a", 0, 0, 0], ["Na", "4g", 0, 0.3319, 0], ["Sc", "2d", 0, 0.5, 0.5], ["Mo", "4h", 0, 0.1666, 0.5], ["O", "4i", 0.242, 0, 0.7109], ["O", "8j", 0.2345, 0.3358, 0.7111]], "relaxed_in": "r²SCAN+U (U = 2.7 eV on Mo)", "starting_structure": "a calculated one from the Alexandria database"}, "values": {"magnetic_order": "antiferromagnetic", "kind_of_order_is_decided_in_this_method": true, "net_moment_μB_per_formula_unit": 0.0, "site_moments_μB": {"Mo": [1.75, -1.75]}, "list_of_orders": [{"order": "the ground state's order (spins opposed in all of the Mo–Mo pairs at 3.19 Å, half at 5.66 Å and half at 6.50 Å)", "energy_meV_per_magnetic_atom": -105}, {"order": "spins opposed in 2/3 of the Mo–Mo pairs at 3.19 Å, 1/4 at 5.66 Å and all at 6.50 Å", "energy_meV_per_magnetic_atom": -69}, {"order": "spins opposed in 2/3 of the Mo–Mo pairs at 3.19 Å, 3/4 at 5.66 Å and none at 6.50 Å", "energy_meV_per_magnetic_atom": -69}, {"order": "spins opposed in 2/3 of the Mo–Mo pairs at 3.19 Å, half at 5.66 Å and all at 6.50 Å", "energy_meV_per_magnetic_atom": -69}, {"order": "parallel spins", "energy_meV_per_magnetic_atom": 0}]}, "ground_state": {"method": "r²SCAN+U", "program": "dft", "energy_above_hull_meV_per_atom": 0}, "notes_on_the_results": {"notes": ["By their coarse meshes of k-points, the list's energies can be several meV off.", "Spins are opposed in all of the Mo–Mo pairs at 3.15 Å. The spins form alternating (010) layers, 1.6 to 3.2 Å apart.", "This is the lowest state found from 13 collinear starts. The list's distances and energies, per Mo, are from rougher runs with fewer k-points, on the structure relaxed from parallel spins. With the two compared states relaxed and with the full k-points, this state lies 125 meV per Mo below parallel spins. The list leaves out further states, from −69 up.", "A U works against bonds between atoms of Mo or W, and favours moments in their place. In our tests the U stretched the Mo–Mo pairs of four halides 0.6 to 0.7 Å beyond their measured lengths, which r²SCAN alone missed by 0.2 to 0.3. It stretched two other crystals' by 0.2, and left several as they were. In this crystal, atoms of Mo or W have moments, and their polyhedra share edges or faces. Not all such neighbours really bond. But if these do, their moments, their couplings and the gap may be false, and a form with shorter bonds may be more stable. An oxide may also seem much more stable than it is: of 36 with such moments, the U lowered the energy above the hull in 28, and by over 100 meV per atom in 11."]}}